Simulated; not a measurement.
{"material": "amorphous SiO₂/largely crystalline HfO₂ with an oxide layer of 75% Dy and 25% Al", "family": "dipole layers between amorphous silica and largely crystalline hafnia", "design": {"dopant": "Dy", "codopant": "Al", "share": 25}, "added_cations_1e14_per_cm2": {"Al": 1.81, "Dy": 5.44}, "method": "Learned potentials made this structure. NEP89 quenched the two films, and PET-MAD relaxed them, and then, with every mass set to 25 u, melted the middle of the stack at 5000 K, held it at 3200 K for 4.5 ps, cooled it to 1400 K in 9 ps and then to 100 K, and relaxed it. r²SCAN in our DFT code at 500 eV (PAW, Γ point, dipole correction) then relaxed it for up to 12 steps, towards 0.12 eV/Å. Atoms tagged 0 stayed where the potentials put them, and those tagged 2 moved as one body. The undoped stacks' and crystalline oxides' values were calculated beforehand in our DFT code, with the same PAW files. A threshold shift is the vacuum step of a blank, which is the same stack with a layer of HfO₂, less this stack's. The learned potential is poor for open 4f shells, so it melted Y in place of Dy, and only the DFT relaxation tells the two apart. There Dy is trivalent, with its 4f electrons held in the core, so their levels are left out of the gap.", "check_against_measurements": "This method missed its check: for six elements, differences between mean shifts were 0.32 V off, where 0.25 was allowed and predicting no change gives 0.44. That supports a large change's direction, and not its size. The other quantities are unchecked. Measured with Al alone, in other stacks: +40 mV for each 10¹⁴/cm² (Suarez-Segovia et al., IEEE Electron Device Letters), and +0.12 V for 0.56 nm of its oxide (Zheng et al., IEEE Transactions on Electron Devices, 2022). Measured with Dy alone, in other stacks: about −0.25 V from a 1 nm cap, of which an unknown share reached the interface (Van Elshocht et al., Journal of Vacuum Science and Technology B 27, 209, 2009).", "limits": "There is no silicon channel, gate metal or fixed charge, and the layer was put at the interface by hand. The potentials have no explicit long-range electrostatics. PET-MAD's energies favour large dipoles more than r²SCAN's do, so it probably exaggerates differences between layers. The slab's free faces can set its gap. The melt's height is fixed by an assumed volume for each oxide, which the added thickness mostly repeats.", "note": "This is one small glass. Its step scatters from glass to glass by 0.6 to 1.2 V, depending on the layer, so only the mean of many is a prediction. A state's shares are as our DFT code divides it among the atoms, and another division would give other shares.", "caution": "Some of these results are doubtful; see the notes after them.", "zero_of_the_shifts": "The blank only adds HfO₂ to HfO₂, which should shift nothing, yet its vacuum step lies 0.26 ± 0.05 V from that of the stack with no layer, for an unknown cause. So the zero of these shifts is unsure by about that much, and those from the blank were mostly more negative than the measured ones.", "threshold_shift_of_all_cells_V": {"mean": -0.287, "standard_error": 0.082, "cells": 128, "mean_from_the_stack_with_no_layer": -0.023}, "r2SCAN": {"vacuum_step_hafnia_less_silica_eV": -0.601, "slab_gap_eV": 3.849, "highest_filled_state_shares": {"O": 0.95, "Si": 0.04, "Hf": 0.0, "Dy": 0.0, "Al": 0.01}, "lowest_empty_state_shares": {"O": 0.63, "Si": 0.36, "Hf": 0.0, "Dy": 0.01, "Al": 0.0}, "threshold_shift_V": -1.26, "largest_force_left_eV_per_angstrom": 0.093, "dopants": {"Al": {"effective_coordination_number": 4.12, "oxygen_bond_angstrom": 1.786, "share_of_its_oxygens_on_Si": 0.67, "share_of_its_oxygens_on_Hf": 0.22}, "Dy": {"effective_coordination_number": 5.3, "oxygen_bond_angstrom": 2.265, "share_of_its_oxygens_on_Si": 0.38, "share_of_its_oxygens_on_Hf": 0.69}}, "Si_O_Si_bridges": 40, "oxygens_on_one_Si": 15, "O_O_bonds": 0}, "structure_from_the_learned_potentials": {"cell_angstrom": [10.5, 10.5, 29.0], "elements": "O O O O Si O Si O O O O O Si O O Si Si Si O Si Si O O O Si O Si O O Si O O O Si O O O O O Si Si O O Si O O O O O Si Si O O O O O O Si Si O Si O O O Si Si O O Si O O Si O Hf Hf O O O O O O O O O O O O Hf O O Hf Hf O O O Hf Hf O O Hf O Hf Hf O Hf Hf Hf Hf O O Hf O Hf O O O O O O O O O O Hf O O O O Hf Hf Hf Hf O O O O Hf O Hf O O Hf O O O O Dy Dy O Dy Dy Al O O O O Dy O Al Dy O O O O", "tags": "01001111001000010100011011110001001000001110110010001011111100011010110121211222221112211222122211121112112111222212111121112122211212222221211111111111111111111111", "positions_angstrom": [[7.958, 3.794, 7.673], [6.332, 8.715, 10.036], [5.118, 6.359, 5.373], [9.864, 5.05, 6.122], [2.949, 9.52, 9.651], [0.723, 3.114, 9.746], [2.97, 4.457, 10.91], [6.687, 2.062, 11.805], [9.252, 0.925, 7.824], [0.346, 1.408, 5.691], [4.487, 4.218, 11.622], [6.62, 9.999, 7.687], [1.799, 3.466, 8.635], [5.679, 4.941, 7.462], [5.818, 0.955, 5.514], [2.451, 7.104, 14.213], [1.825, 1.175, 6.369], [6.066, 7.712, 11.319], [1.164, 7.209, 6.58], [4.845, 2.131, 6.065], [5.746, 4.946, 5.829], [6.284, 3.834, 9.722], [9.221, 2.824, 11.297], [1.703, 10.051, 6.374], [1.958, 0.204, 12.163], [5.569, 6.334, 10.59], [8.278, 6.17, 11.952], [7.186, 4.92, 11.968], [5.318, 7.782, 7.703], [0.31, 5.913, 7.154], [3.46, 8.271, 6.028], [3.455, 0.3, 12.878], [8.858, 8.914, 8.853], [5.643, 9.071, 8.636], [3.061, 8.324, 10.72], [2.117, 8.838, 8.453], [7.311, 4.863, 5.364], [4.976, 3.59, 5.313], [1.847, 2.175, 7.657], [2.095, 8.552, 6.855], [9.594, 7.457, 9.501], [1.16, 1.551, 12.282], [8.244, 0.566, 10.323], [9.296, 1.217, 6.195], [4.99, 2.949, 14.828], [3.187, 3.655, 9.486], [4.357, 10.012, 8.954], [9.771, 6.56, 8.179], [8.601, 6.56, 10.372], [6.4, 3.652, 8.146], [5.002, 7.804, 6.103], [8.697, 2.614, 5.619], [0.474, 7.662, 10.364], [8.28, 0.032, 5.645], [10.252, 3.137, 13.769], [10.417, 0.794, 15.193], [2.518, 5.9, 10.344], [8.606, 10.47, 8.936], [8.215, 1.663, 11.651], [1.98, 6.887, 12.623], [6.719, 10.214, 6.05], [3.318, 1.574, 5.791], [5.481, 2.404, 7.575], [1.845, 4.04, 12.017], [9.521, 1.82, 14.237], [8.514, 4.124, 6.176], [2.22, 0.159, 10.498], [6.064, 8.851, 5.425], [5.926, 4.792, 10.968], [8.846, 0.883, 12.995], [1.253, 4.799, 7.886], [1.923, 7.225, 11.045], [6.067, 2.605, 21.864], [8.673, 9.816, 19.535], [7.532, 2.602, 23.256], [6.638, 4.075, 16.623], [10.07, 4.404, 20.019], [0.814, 6.105, 21.867], [0.814, 9.609, 21.863], [0.817, 2.608, 21.873], [8.79, 9.618, 21.666], [3.578, 7.859, 23.622], [1.326, 9.239, 16.672], [4.532, 7.785, 19.884], [9.15, 8.785, 14.976], [6.384, 4.35, 23.686], [3.541, 9.619, 21.667], [0.479, 9.18, 14.782], [4.413, 9.73, 17.933], [3.576, 4.357, 23.633], [4.954, 7.853, 22.157], [7.537, 6.102, 23.255], [7.025, 6.406, 18.553], [1.139, 7.858, 23.675], [8.792, 2.606, 21.674], [4.948, 0.855, 22.156], [3.31, 6.078, 19.487], [4.993, 2.635, 18.229], [6.417, 1.053, 16.518], [10.198, 0.858, 22.158], [9.88, 9.701, 18.032], [5.878, 0.66, 18.348], [3.315, 9.629, 19.6], [6.39, 7.853, 23.682], [3.336, 2.58, 19.41], [0.884, 4.429, 17.911], [7.537, 9.607, 23.252], [0.583, 7.895, 18.051], [1.877, 8.244, 19.513], [10.102, 2.738, 17.9], [2.286, 6.105, 23.252], [6.064, 9.604, 21.867], [2.285, 2.606, 23.261], [8.824, 4.357, 23.63], [4.481, 5.77, 17.728], [1.133, 0.855, 23.685], [5.957, 0.351, 13.806], [9.936, 6.085, 17.905], [9.998, 0.874, 20.08], [4.688, 4.484, 20.038], [8.824, 0.854, 23.631], [9.606, 7.862, 19.888], [2.227, 0.797, 19.212], [6.047, 4.529, 18.41], [6.381, 0.855, 23.681], [1.321, 4.436, 15.974], [3.575, 0.858, 23.629], [1.136, 4.359, 23.687], [10.202, 7.858, 22.154], [9.0, 2.617, 19.572], [8.731, 5.972, 19.504], [10.2, 4.354, 22.161], [7.007, 9.352, 18.489], [8.791, 6.108, 21.67], [8.829, 7.859, 23.623], [3.544, 6.103, 21.67], [2.286, 9.61, 23.251], [3.542, 2.61, 21.675], [4.949, 4.351, 22.161], [7.62, 4.119, 19.56], [6.065, 6.101, 21.87], [4.739, 9.317, 13.948], [4.677, 0.816, 20.072], [2.198, 4.307, 19.579], [8.124, 2.112, 15.034], [9.535, 5.902, 12.834], [7.584, 10.204, 15.106], [0.649, 5.018, 13.925], [5.908, 8.684, 15.486], [3.588, 4.243, 16.054], [5.638, 7.883, 17.578], [6.551, 2.624, 15.685], [1.945, 6.28, 17.972], [3.039, 8.529, 14.616], [2.395, 2.816, 17.563], [7.372, 7.509, 12.264], [0.82, 0.907, 17.447], [1.104, 9.532, 12.87], [0.463, 2.886, 11.446], [4.902, 2.024, 12.882], [7.579, 1.179, 19.325], [5.006, 8.27, 12.362], [3.247, 5.762, 14.551], [0.957, 7.128, 14.881]]}, "structure_after_r2SCAN": {"cell_angstrom": [10.5, 10.5, 29.0], "elements": "O O O O Si O Si O O O O O Si O O Si Si Si O Si Si O O O Si O Si O O Si O O O Si O O O O O Si Si O O Si O O O O O Si Si O O O O O O Si Si O Si O O O Si Si O O Si O O Si O Hf Hf O O O O O O O O O O O O Hf O O Hf Hf O O O Hf Hf O O Hf O Hf Hf O Hf Hf Hf Hf O O Hf O Hf O O O O O O O O O O Hf O O O O Hf Hf Hf Hf O O O O Hf O Hf O O Hf O O O O Dy Dy O Dy Dy Al O O O O Dy O Al Dy O O O O", "tags": "01001111001000010100011011110001001000001110110010001011111100011010110121211222221112211222122211121112112111222212111121112122211212222221211111111111111111111111", "positions_angstrom": [[7.958, 3.794, 7.673], [6.336, 8.75, 10.028], [5.118, 6.359, 5.373], [9.864, 5.05, 6.122], [2.926, 9.572, 9.63], [0.741, 3.183, 9.777], [2.903, 4.539, 10.871], [6.474, 2.145, 11.591], [9.252, 0.925, 7.824], [0.346, 1.408, 5.691], [4.42, 4.323, 11.585], [6.62, 9.999, 7.687], [1.799, 3.466, 8.635], [5.679, 4.941, 7.462], [5.818, 0.955, 5.514], [2.273, 7.34, 14.21], [1.825, 1.175, 6.369], [6.007, 7.777, 11.313], [1.164, 7.209, 6.58], [4.845, 2.131, 6.065], [5.746, 4.946, 5.829], [6.252, 3.92, 9.699], [9.059, 2.846, 11.024], [1.703, 10.051, 6.374], [1.854, 0.31, 12.05], [5.507, 6.41, 10.574], [8.192, 6.243, 11.905], [7.116, 4.984, 11.957], [5.318, 7.782, 7.703], [0.31, 5.913, 7.154], [3.46, 8.271, 6.028], [3.343, 0.386, 12.771], [8.858, 8.914, 8.853], [5.643, 9.071, 8.636], [3.01, 8.417, 10.737], [2.117, 8.838, 8.453], [7.311, 4.863, 5.364], [4.976, 3.59, 5.313], [1.847, 2.175, 7.657], [2.095, 8.552, 6.855], [9.556, 7.469, 9.484], [1.092, 1.663, 12.187], [8.054, 0.564, 10.229], [9.296, 1.217, 6.195], [4.685, 3.151, 14.642], [3.186, 3.717, 9.466], [4.357, 10.012, 8.954], [9.771, 6.56, 8.179], [8.523, 6.592, 10.323], [6.4, 3.652, 8.146], [5.002, 7.804, 6.103], [8.697, 2.614, 5.619], [0.42, 7.709, 10.345], [8.28, 0.032, 5.645], [10.109, 3.314, 13.372], [10.016, 1.128, 15.069], [2.485, 5.996, 10.315], [8.522, 10.455, 8.88], [8.007, 1.755, 11.461], [1.881, 7.03, 12.602], [6.719, 10.214, 6.05], [3.318, 1.574, 5.791], [5.481, 2.404, 7.575], [1.787, 4.152, 11.986], [9.225, 2.149, 14.022], [8.514, 4.124, 6.176], [2.16, 0.241, 10.396], [6.064, 8.851, 5.425], [5.868, 4.864, 10.941], [8.596, 1.09, 12.88], [1.253, 4.799, 7.886], [1.87, 7.311, 11.019], [5.528, 3.034, 21.631], [8.146, 10.238, 19.307], [6.993, 3.032, 23.024], [6.12, 4.49, 16.417], [9.558, 4.813, 19.797], [0.275, 6.534, 21.634], [0.275, 10.039, 21.631], [0.278, 3.038, 21.641], [8.251, 10.048, 21.434], [3.039, 8.288, 23.39], [0.903, 9.627, 16.563], [4.018, 8.203, 19.649], [8.888, 9.037, 14.812], [5.845, 4.78, 23.453], [3.002, 10.049, 21.435], [0.193, 9.454, 14.645], [3.921, 10.183, 17.682], [3.037, 4.786, 23.401], [4.415, 8.283, 21.925], [6.998, 6.531, 23.023], [6.511, 6.824, 18.371], [0.6, 8.287, 23.443], [8.253, 3.035, 21.442], [4.409, 1.285, 21.923], [2.791, 6.488, 19.257], [4.43, 3.067, 17.927], [6.242, 1.527, 16.406], [9.659, 1.287, 21.926], [9.261, 10.099, 17.725], [5.391, 1.087, 18.113], [2.818, 10.032, 19.364], [5.85, 8.282, 23.449], [2.828, 2.954, 19.21], [0.386, 4.819, 17.696], [6.998, 10.036, 23.02], [0.061, 8.283, 17.874], [1.369, 8.657, 19.317], [9.568, 3.156, 17.673], [1.747, 6.534, 23.02], [5.525, 10.034, 21.635], [1.746, 3.036, 23.028], [8.285, 4.786, 23.397], [3.968, 6.162, 17.542], [0.593, 1.284, 23.452], [5.815, 0.58, 13.738], [9.416, 6.469, 17.682], [9.497, 1.29, 19.81], [4.177, 4.873, 19.819], [8.284, 1.284, 23.398], [9.114, 8.286, 19.648], [1.7, 1.178, 19.095], [5.546, 4.964, 18.214], [5.842, 1.285, 23.449], [0.946, 4.706, 15.819], [3.035, 1.287, 23.397], [0.597, 4.788, 23.455], [9.662, 8.287, 21.921], [8.475, 3.032, 19.348], [8.227, 6.38, 19.283], [9.661, 4.784, 21.929], [6.456, 9.772, 18.342], [8.252, 6.537, 21.437], [8.289, 8.288, 23.39], [3.005, 6.532, 21.437], [1.746, 10.039, 23.018], [3.002, 3.039, 21.443], [4.41, 4.781, 21.928], [7.113, 4.538, 19.341], [5.526, 6.53, 21.638], [4.629, 9.513, 13.851], [4.178, 1.256, 19.831], [1.7, 4.694, 19.326], [7.852, 2.646, 14.747], [9.466, 6.05, 12.765], [7.408, 10.548, 15.126], [0.605, 5.209, 13.759], [5.775, 9.031, 15.436], [3.292, 4.344, 15.982], [5.132, 8.28, 17.407], [6.282, 3.042, 15.477], [1.399, 6.689, 17.79], [2.996, 8.686, 14.651], [1.862, 3.084, 17.394], [7.307, 7.57, 12.244], [0.293, 1.295, 17.341], [0.983, 9.659, 12.762], [0.279, 3.001, 11.466], [4.713, 2.154, 12.739], [7.046, 1.594, 19.172], [4.958, 8.388, 12.332], [2.958, 5.938, 14.563], [0.748, 7.449, 14.77]]}, "notes_on_the_results": {"known_limit": "Where our DFT code holds a lanthanide's 4f shell in the core, it uses pslibrary's PAW files with an added f projector. That projector was set by agreement with VASP, so a repeat in VASP isn't wholly independent. "}, "run_times": ["melt and quench of 2 cells with the learned potential PET-MAD, 64 runs (164 atoms): 2,226 to 5,604 s each on 4 vCPUs (AMD EPYC, Intel Xeon).", "r²SCAN relaxation in our DFT code, 128 runs (164 atoms): 126 to 999 s each on 16 vCPUs (AMD EPYC, Intel Xeon).", "HSE06 single point in our DFT code, 4 runs (164 atoms): 630 to 1,630 s each on 16 vCPUs (AMD EPYC, Intel Xeon)."]}